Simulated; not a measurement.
{"formula": "Ba3GeSe5", "space_group": "Pnma", "property": "orbital make-up of the electronic states", "method": {"name": "r²SCAN+rVV10, with Löwdin's projections of the states", "program": "our DFT code", "known_error": "In our tests on 61 crystals, our DFT code and VASP agreed within 0.05 eV on a centre and 1 point on a share nine times in ten, but another choice of orbitals often changes a share by 10 to 60% of itself, and typically moves a centre by 0.1 eV, or by 0.3 for an early metal's d and 0.7 for a metal's p."}, "notes": ["Our DFT code projects the states on free atoms' orbitals, made orthogonal by Löwdin's method, and our own script averages over energy, so counts and shares are approximate.", "A shell's centre is the mean energy of the middle 80% of its filled states, over all its element's atoms, and its marks are the means around their 10% and 90% points. Its count includes its share of the bonds, so a formally empty shell has one too.", "Energies are from the valence-band top, and states are counted down to −17 eV. A shell may have gaps between its marks, so its centre is a mean and needn't be a level. Weight in a distant band can pull a mark far out, and the centre too.", "The shares of the highest filled and the lowest empty state are means over any states that are degenerate with them. Those within 0.3 eV can differ, since a flatter band nearby can outweigh that state.", "The rest of the states lies in shells that aren't named, such as most elements' outer s, or in no orbital, as between the atoms. Most metals' empty p shells aren't projected on, so their neighbours' counts and shares take in part of that weight.", "The empty d shell of Ba is projected on for the shares, and not for the counts.", "The d shell of Ba is wide enough to take in part of the neighbours' states, so its weight in the filled states can be too high.", "These states are calculated without spin–orbit coupling, which would split Ba 5p and Se 4p.", "The remaining notes are on the crystal's structure and ground state.", "The gap in r²SCAN+rVV10 is typically 20 to 30% too narrow, by our tests."], "structure": {"cell": {"a": 12.452, "b": 9.945, "c": 8.943}, "sites": [["Ba", "4c", 0.0177, 0.25, 0.1129], ["Ba", "8d", 0.1826, 0.0153, 0.5748], ["Ge", "4c", 0.3981, 0.25, 0.807], ["Se", "4c", 0.0033, 0.25, 0.4778], ["Se", "4c", 0.2117, 0.25, 0.8475], ["Se", "4c", 0.2633, 0.25, 0.3154], ["Se", "8d", 0.0557, 0.5575, 0.1755]], "relaxed_in": "r²SCAN+rVV10", "starting_structure": "a calculated one from the Open Quantum Materials Database"}, "values": {"filled_shells": {"Ba 5p": {"electrons_per_atom": 6.0, "centre_eV": -12.67, "lower_mark_eV": -13.3, "upper_mark_eV": -11.9}, "Ge 4s": {"electrons_per_atom": 1.2, "centre_eV": -10.07, "lower_mark_eV": -14.3, "upper_mark_eV": -7.5}, "Ge 4p": {"electrons_per_atom": 2.4, "centre_eV": null, "lower_mark_eV": null, "upper_mark_eV": -3.3}, "Se 4p": {"electrons_per_atom": 5.0, "centre_eV": -1.87, "lower_mark_eV": -4.5, "upper_mark_eV": -0.5}}, "shares_within_0.3_eV_of_the_valence_band_top_percent": {"Se 4p": 87, "Ba 5d": 8, "Ge 4p": 1, "the rest": 4}, "shares_within_0.3_eV_of_the_conduction_band_bottom_percent": {"Se 4p": 38, "Ge 4s": 28, "Ba 5d": 24, "Ge 4p": 1, "the rest": 10}, "shares_of_the_highest_filled_state_percent": {"Se 4p": 90, "Ba 5d": 6, "Ge 4p": 1, "the rest": 3}, "shares_of_the_lowest_empty_state_percent": {"Se 4p": 35, "Ge 4s": 28, "Ba 5d": 27, "Ge 4p": 1, "the rest": 9}}, "ground_state": {"method": "r²SCAN+rVV10", "program": "our DFT code", "energy_above_hull_meV_per_atom": 3, "magnetic_order": "none"}, "notes_on_the_results": {"notes": ["Part of Ge 4p lies far down, among the s bands, which pull its lower mark down to −13.1 eV, and can pull its centre too, which comes out at −6.14 eV, so neither is given as a value.", "The highest energy at which Ba 5p holds most of the states is −12.31 eV, with no empty range between that and the next filled states."]}, "run_times": {"this_property": ["Our DFT code, r²SCAN+rVV10 single point with density of states, 2 runs (36 atoms, 3×3×3 k-mesh, 210-point k-mesh for the density of states): 4.7 to 5.5 min each on 16 vCPUs (Intel Xeon).", "Of these, the runs added for the analysis of the shells (methods run: r²SCAN+rVV10) used 87 vCPU-minutes.", "Of these, the runs added for the analysis of the band edges (methods run: r²SCAN+rVV10) used 75 vCPU-minutes.", "A calculation may also rest on runs that weren't added for it."]}}